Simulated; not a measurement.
{"formula": "HfZn4", "space_group": "Imma", "property": "relaxed structure and formation energy", "method": {"name": "r²SCAN", "program": "dft", "known_error": "On alloys and other crystals with few anions or none in our tests, it missed measured formation enthalpies by 0.05 eV per atom and volumes by 1.5% on average. Its competing phases and elements may have used any of our builds. Put on one zero, their energies agreed within 0.13 meV per atom in nine of ten, but about one magnetic run in fifty ended in another state."}, "notes": ["A learned potential took the relaxation's first steps, and DFT finished it. No distortion of lower symmetry was looked for, except any that an order of spins or orbitals brings, so the crystal may be unstable against one.", "The values with spin–orbit coupling rest on a further run, with no atom moved. All the others leave it out.", "The hull is built from a list of measured and predicted phases of these elements, in the same method. Most of those were relaxed by a learned potential and then loosely by DFT, which in a few left the potential's cell as it was.", "In our tests the cohesive energies of 22 transition metals missed by 0.4 eV per atom on average, and a compound carries its elements' errors in proportion.", "The states at the Fermi level are averaged over about 0.1 eV.", "A label such as Zn1 counts that element's sites, in the structure's order.", "The formation energy is relative to hcp Hf and hcp Zn.", "Our list of phases has no other structure of this formula, so none was compared."], "structure": {"cell": {"a": 4.198, "b": 5.733, "c": 12.957}, "sites": [["Hf", "4e", 0, 0.25, 0.3927], ["Zn", "4a", 0, 0, 0], ["Zn", "4e", 0, 0.25, 0.6128], ["Zn", "8h", 0, 0.0012, 0.8005]], "relaxed_in": "r²SCAN", "before_relaxation": {"source": "a calculated one from the Alexandria database", "space_group": "Imma", "cell": {"a": 4.241, "b": 5.787, "c": 13.145}, "sites": [["Hf", "4e", 0, 0.25, 0.3927], ["Zn", "4a", 0, 0, 0], ["Zn", "4e", 0, 0.25, 0.6114], ["Zn", "8h", 0, 0.0011, 0.801]]}}, "values": {"formation_energy_eV_per_atom": -0.181, "energy_above_hull_meV_per_atom": 34, "cohesive_energy_eV_per_atom": 2.63, "band_gap_eV": 0.0, "states_at_fermi_level_per_eV_per_atom": 0.41, "unenhanced_sommerfeld_coefficient_mJ_per_K2_per_mol_of_atoms": 0.98, "density_g_per_cm3": 9.37, "volume_Å3_per_atom": 15.59, "magnetic_order": "none", "formation_energy_with_spin_orbit_eV_per_atom": -0.179, "band_gap_with_spin_orbit_eV": 0.0, "states_at_fermi_level_with_spin_orbit_per_eV_per_atom": 0.41, "dimensions_of_bonding": 3, "is_polar": false, "nearest_neighbours_Å": {"Zn–Zn": 2.47, "Hf–Zn": 2.81}, "neighbours": {"Hf": "13 Zn at 2.81 to 2.90 Å", "Zn1": "8 Zn (2 at 2.58, 2 at 2.87 and 4 at 2.93 Å) and 4 Hf at 2.90 Å [cuboctahedron]", "Zn2": "10 Zn (4 at 2.78, 2 at 2.82 and 4 at 2.93 Å) and 3 Hf (1 at 2.85 and 2 at 2.87 Å)", "Zn3": "8 Zn at 2.47 to 2.88 Å and 3 Hf (2 at 2.81 and 1 at 2.89 Å)"}, "shortest_distances_of_other_pairs_Å": {"Hf–Hf": 3.99}, "lowest_mixture_of_other_formulas": [{"formula": "Hf6Zn23", "space_group": "Fm-3m", "share_of_atoms": 0.926, "formation_energy_eV_per_atom": -0.219, "structure_is_from": "Alexandria"}, {"formula": "Hf5Zn39", "space_group": "C2/m", "share_of_atoms": 0.074, "formation_energy_eV_per_atom": -0.155, "structure_is_by_analogy": true}], "energy_above_that_mixture_meV_per_atom": 34}, "notes_on_the_results": {"notes": ["The relaxed crystal is itself among the listed phases, one from Alexandria.", "No lower state came from starting with parallel or opposed spins."]}, "run_times": {"relaxation_and_ground_state": ["The learned potential PET-MAD, first guess at the structure, which DFT may not use (10 atoms): 9 s on 4 vCPUs (AMD EPYC).", "r²SCAN single point, 9 runs (10 atoms): from 10 s (192 k-points, light settings) to 32 s (192 k-points, spin-polarised, light settings) on 4 vCPUs (AMD EPYC), summing to 2.7 min.", "r²SCAN single point, 4 runs (20 atoms, spin-polarised, light settings): from 12 s (96 k-points) to 18 s (144 k-points) on 16 vCPUs (AMD EPYC), summing to 60 s.", "r²SCAN relaxation (10 atoms, 243 k-points, 5 steps): 11 s on 16 vCPUs (AMD EPYC).", "r²SCAN single point with band energies (10 atoms, 320 k-points, bands at 233 k-points): 17 s on 16 vCPUs (AMD EPYC).", "r²SCAN single point with density of states (10 atoms, 135 k-points, 1,080-point k-mesh for the density of states): 13 s on 16 vCPUs (AMD EPYC).", "r²SCAN+SOC single point with density of states (10 atoms, 135 k-points, 1,080-point k-mesh for the density of states): 31 s on 16 vCPUs (AMD EPYC).", "Together these used 47 vCPU-minutes."]}}